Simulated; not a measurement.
{"formula": "GaSe0.104S0.896", "space_group": "P6_3/mmc", "property": "random alloy", "of": {"alloy": "GaSe1-xSx", "x": 0.896}, "method": {"name": "r²SCAN+rVV10 on a special quasirandom cell of 96 atoms, at 0 K and without the entropy of mixing; the gap is HSE06's without spin–orbit coupling, self-consistent on one k-point, plus what a dense mesh adds in the end members, and with degenerate band edges averaged", "program": "The DFT code, and icet 4.0 for the arrangement", "known_error": "In our tests on 150 semiconductors to which it gave 1 to 4 eV, HSE06 missed the measured gap by 0.3 eV on average, and was up to about 1 eV too narrow in ionic ones; in 15 alloys, mostly of tetrahedral semiconductors, its bowing was 0.2 eV off on average."}, "notes": ["The distances are means over each shared site's 3 nearest atoms."], "values": {"band_gap_eV": 2.29, "band_gap_with_spin_orbit_eV": 2.29, "gap_type": "indirect", "valence_top_at": "Γ", "conduction_bottom_at": "M", "least_direct_gap_eV": 2.67, "gaps_to_the_conduction_edge_at_other_points_eV": {"K": 2.48}, "bowing_at_this_x_eV": -0.05, "end_members_gaps_in_this_structure_eV": {"GaSe": 1.88, "GaS": 2.33}, "mixing_energy_meV_per_atom": 1.9, "interaction_parameter_eV_per_shared_site": 0.042, "formation_energy_eV_per_atom": -0.762, "density_g_per_cm3": 4.04, "volume_Å3_per_atom": 21.94, "volume_above_vegards_law_percent": 0.2, "mean_nearest_neighbour_distances_Å": {"Ga–Se": 2.43, "Ga–S": 2.33}}, "structure": {"cell": {"a": 3.597, "c": 15.664}, "sites": [["Ga", "4f", "1/3", "2/3", 0.1722], [{"Se": 0.104, "S": 0.896}, "4f", "1/3", "2/3", 0.6032]], "relaxed_in": "r²SCAN+rVV10", "starting_structure": "one between the relaxed GaSe and GaS, both begun in the structure of GaSe, which is a measured one from the Crystallography Open Database"}, "ground_state": {"method": "r²SCAN+rVV10", "program": "dft", "energy_above_hull_meV_per_atom": 2}, "notes_on_the_results": {"notes": ["The bowing is of the gap from Γ to M, which is 1.96 eV in GaSe and 2.33 in GaS.", "The structure is the supercell's average, in GaSe's symmetry, and the atoms lie up to 0.15 Å from its sites. A learned potential took the relaxation's first steps, and DFT finished it.", "The formation energy is relative to α-Ga, orthorhombic S₈ and trigonal Se."]}, "run_times": {"this_property": ["r²SCAN+rVV10 single point (8 atoms, 72 k-points, spin-polarised): 16 s on 4 vCPUs (Intel Xeon Platinum 8259CL).", "r²SCAN+rVV10 relaxation, 2 runs (8 atoms): 11 s (72 k-points, 7 steps) and 13 s (300 k-points, 5 steps) on 4 vCPUs.", "r²SCAN+rVV10 single point with band energies, 2 runs (8 atoms, 72 k-points): 7 s (bands at 8 k-points) and 14 s (bands at 56 k-points) on 4 vCPUs (Intel Xeon).", "The learned potential PET-MAD, first guess at the structure, which DFT may not use (8 atoms): 9 s on 4 vCPUs (AMD EPYC).", "r²SCAN+rVV10 single point, 3 runs (8 atoms): from 9 s (98 k-points, spin-polarised) to 15 s (96 k-points) on 4 vCPUs (AMD EPYC), summing to 34 s.", "r²SCAN+rVV10 relaxation (8 atoms, 98 k-points, 7 steps): 11 s on 4 vCPUs (AMD EPYC).", "r²SCAN+rVV10 relaxation, 2 runs: 6 s (8 atoms, 363 k-points, 5 steps) and 2.3 min (96 atoms, 2×2×2 k-mesh, 7 steps) on 16 vCPUs (AMD EPYC).", "r²SCAN+rVV10 single point with band energies, 4 runs (8 atoms): from 4 s (98 k-points, bands at 8 k-points) to 9 s (98 k-points, bands at 53 k-points) on 4 vCPUs (AMD EPYC), summing to 25 s.", "r²SCAN+rVV10 single point with band energies (96 atoms, 1 k-point, bands at 4 k-points): 30 s on 16 vCPUs (AMD EPYC).", "The learned potential PET-MAD, relaxations of the shaken end members, with the choice of their supercell (96 atoms): 52 s on 4 vCPUs (AMD EPYC).", "HSE06 single point with band energies, 4 runs (8 atoms, bands at 3 k-points): from 17 s to 31 s (both of those: 98 k-points) on 16 vCPUs (AMD EPYC), summing to 90 s.", "icet and the learned potential PET-MAD, search for a special quasirandom structure, and its relaxation to start DFT from (96 atoms): 48 s on 4 vCPUs (AMD EPYC).", "r²SCAN+rVV10+SOC single point with band energies, 2 runs (8 atoms, 12 k-points, bands at 3 k-points): 5 to 8 s each on 4 vCPUs (AMD EPYC).", "HSE06 single point with unfolded bands (96 atoms, 1 k-point, bands at 3 k-points): 46 min on 16 vCPUs (AMD EPYC).", "Together these used 14 vCPU-hours.", "Its runs, timed or not, include those on its pure end members."]}}